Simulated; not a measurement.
{"formula": "FrRbTe2", "space_group": "Pnma", "property": "relaxed structure and formation energy", "method": {"name": "r²SCAN+rVV10", "program": "dft", "known_error": "On compounds with a large volume per atom in our tests, it missed measured formation enthalpies by 0.06 eV per atom and volumes by 1.7% on average."}, "notes": ["A learned potential took the relaxation's first steps, and DFT finished it. No distortion of lower symmetry was looked for, except any that an order of spins or orbitals brings, so the crystal may be unstable against one.", "The values with spin–orbit coupling rest on a further run, with no atom moved. All the others leave it out.", "The hull is built from a list of measured and predicted phases of these elements, in the same method. Most of those were relaxed by a learned potential and then loosely by DFT, which in a few left the potential's cell as it was.", "The formation energy is relative to bcc Fr (a calculated form, as the solid has never been made), bcc Rb and trigonal Te.", "Our list of phases has no other structure of this formula, so none was compared.", "Nearly all the compounds of Fr from which the hull is built are copies of like elements' compounds, so a missing competing phase is likelier than usual.", "Francium has no stable isotope, so this crystal is radioactive.", "Without spin–orbit coupling, a narrow gap in r²SCAN+rVV10 of a compound of Sb, Te, Hg or Tl can be too wide as well as too narrow.", "With spin–orbit coupling a gap in r²SCAN+rVV10 is usually too narrow, so it needn't be nearer the real one than the gap without."], "structure": {"cell": {"a": 10.369, "b": 6.726, "c": 11.673}, "sites": [["Fr", "4c", 0.0619, 0.25, 0.1263], ["Rb", "4c", 0.0991, 0.25, 0.6183], ["Te", "8d", 0.231, 0.5422, 0.3727]], "relaxed_in": "r²SCAN+rVV10", "before_relaxation": {"source": "a guess, made by putting other elements into another crystal's structure, with its cell estimated from like compounds, by learned potentials and a fit to DFT's volumes", "space_group": "Pnma", "cell": {"a": 10.331, "b": 6.951, "c": 11.823}, "sites": [["Fr", "4c", 0.068, 0.25, 0.132], ["Rb", "4c", 0.0979, 0.25, 0.6145], ["Te", "8d", 0.2397, 0.547, 0.3743]]}}, "values": {"formation_energy_eV_per_atom": -0.99, "energy_above_hull_meV_per_atom": 42, "band_gap_eV": 0.83, "gap_is_direct": false, "least_direct_gap_eV": 1.17, "density_g_per_cm3": 4.6, "volume_Å3_per_atom": 50.89, "magnetic_order": "none", "formation_energy_with_spin_orbit_eV_per_atom": -0.989, "band_gap_with_spin_orbit_eV": 0.69, "least_direct_gap_with_spin_orbit_eV": 1.07, "dimensions_of_bonding": 3, "is_polar": false, "nearest_neighbours_Å": {"Te–Te": 2.79, "Rb–Te": 3.7, "Fr–Te": 3.9}, "neighbours": {"Fr": "6 Te (2 at 3.90, 2 at 3.91 and 2 at 3.95 Å)", "Rb": "6 Te (2 at 3.70, 2 at 3.73 and 2 at 3.74 Å)", "Te": "1 Te at 2.79 Å, 3 Rb (1 at 3.70, 1 at 3.73 and 1 at 3.74 Å) and 3 Fr (1 at 3.90, 1 at 3.91 and 1 at 3.95 Å)"}, "lowest_mixture_of_other_formulas": [{"formula": "Fr2Te2", "space_group": "Pbam", "share_of_atoms": 0.5, "formation_energy_eV_per_atom": -1.03, "structure_is_by_analogy": true}, {"formula": "Rb2Te2", "space_group": "Pbam", "share_of_atoms": 0.5, "formation_energy_eV_per_atom": -1.033, "structure_is_from": "the Materials Project"}], "energy_above_that_mixture_meV_per_atom": 42}, "notes_on_the_results": {"notes": ["The relaxed crystal is itself among the listed phases, one built by analogy with a form of CsRbTe₂.", "No moments survive from a start with parallel spins.", "The band gap is indirect, from a point near k = (0.19, 0, 0) to the zone-boundary point k = (0, 0.5, 0). The least direct gap lies at the zone-boundary point k = (0, 0.5, 0). Here k is in the reciprocal axes of the conventional cell."]}, "run_times": {"relaxation_and_ground_state": ["The learned potential PET-MAD, first guess at the structure, which DFT may not use (16 atoms): 20 s on 4 vCPUs (AMD EPYC).", "r²SCAN+rVV10 single point, 2 runs (16 atoms): 68 s (16 k-points) and 3.4 min (12 k-points, spin-polarised) on 4 vCPUs (Intel Xeon).", "r²SCAN+rVV10 relaxation, 3 runs (16 atoms): from 28 s (54 k-points, 2 steps) to 3.0 min (12 k-points, 7 steps) on 16 vCPUs, summing to 4.4 min.", "r²SCAN+rVV10 single point with band energies, 2 runs (16 atoms, 45 k-points): 57 s (bands at 11 k-points) and 66 s (bands at 55 k-points) on 16 vCPUs (Intel Xeon).", "r²SCAN+rVV10+SOC single point with band energies, 2 runs (16 atoms, 16 k-points): 4.1 min (bands at 12 k-points) and 62 min (with a search for the band edges over many further k-points) on 16 vCPUs (Intel Xeon).", "Together these used 20 vCPU-hours."]}}